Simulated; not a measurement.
{"formula": "RbSbB2O6", "space_group": "Cc", "property": "refractive index and optical absorption", "method": {"name": "r²SCAN by independent particles, moved to HSE06's gap, without excitons, local fields, phonons or spin–orbit coupling", "program": "dft", "known_error": "In our tests on 54 crystals with direct gaps over 1.2 eV, it missed the refractive index measured below the gap by 3% on average, while Abbe numbers were about a quarter too high, and absorption near the edge was often only half the measured."}, "notes": ["If p, d or f levels of Sb form a band edge, spin–orbit coupling mixes them, which can brighten a weak or forbidden transition, though not one that parity forbids, and can shrink the spread between polarisations.", "The remaining notes are on the crystal's structure and ground state.", "The gap in r²SCAN is typically 20 to 30% too narrow, by our tests."], "caution": "The crystal's structure or ground state is in some doubt; see the notes after the results.", "values": {"refractive_index_at_long_wavelengths": 1.67, "electronic_permittivity": 2.79, "refractive_index_at_589_nm": 1.69, "refractive_index_at_589_nm_by_polarisation": {"at 12° from c": 1.64, "along b": 1.7, "at 48° from a": 1.72}, "birefringence_at_long_wavelengths": 0.076, "birefringence_at_589_nm": 0.079, "abbe_number": 56, "onset_of_direct_absorption_at_1_per_μm_eV": 5.49, "onset_above_band_gap_eV": 0.62, "onset_of_direct_absorption_at_10_per_μm_eV": 6.12, "direct_absorption_at_589_nm_per_μm": 0, "efficiency_of_an_ideal_solar_cell_0.5_μm_thick_by_direct_absorption_percent": 0.0}, "structure": {"cell": {"a": 11.761, "b": 7.181, "c": 7.447, "beta": 125.39}, "sites": [["Rb", "4a", 0, 0.0218, 0], ["Sb", "4a", 0.0923, 0.4862, 0.8337], ["B", "4a", 0.2928, 0.1333, 0.0046], ["B", "4a", 0.3253, 0.2067, 0.5923], ["O", "4a", 0.0939, 0.4187, 0.089], ["O", "4a", 0.1935, 0.2568, 0.8624], ["O", "4a", 0.2463, 0.0513, 0.4768], ["O", "4a", 0.2699, 0.3804, 0.5375], ["O", "4a", 0.4272, 0.1828, 0.154], ["O", "4a", 0.4633, 0.1971, 0.764]], "relaxed_in": "r²SCAN", "starting_structure": "a measured one from the Crystallography Open Database"}, "ground_state": {"method": "r²SCAN", "program": "dft", "energy_above_hull_meV_per_atom": 0, "magnetic_order": "none"}, "notes_on_the_results": {"notes": ["Every transition is moved up by 1.15 eV, which makes the least direct gap 5.14 eV, as in HSE06. The band gap in HSE06 is 4.87 eV, and without phonons nothing is absorbed between the two.", "The transition across r²SCAN's least direct gap, at Γ, is forbidden or nearly so: its Kane energy 2|p|²/m is under 0.01 eV. No transition at that point up to 3.0 eV higher has a mean Kane energy of 1 eV.", "Direct absorption that is under 1 per μm, but can still matter in a thick piece, begins at the least direct gap of 5.14 eV.", "Some polarisation reaches 1 per μm at 5.46 eV, and at 5.91 eV all of them do, a spread of 0.45 eV. The first polarisation lies nearly perpendicular to the bc plane and the last at 5° from c, 89° apart.", "Up to 12 eV, the mean ε₂, smoothed, has peaks of 1.1 at 6.8 eV, 2.7 at 10.0 eV and 3.1 at 11.3 eV.", "The onsets share the error of HSE06's gap. In our tests on crystals other than halides to which it gave 4 to 6 eV, HSE06 missed 14 measured band gaps by 0.4 eV on average, nearly always too narrow, and 28 edges of absorption by as much, either way.", "The remaining notes are on the crystal's structure and ground state.", "Learned potentials relaxed some other structures of this formula and put them higher, and DFT didn't calculate them, so one may still be lower."]}, "run_times": {"this_property": ["HSE06 single point with band energies (20 atoms, 3×3×3 k-mesh, bands at 5 k-points): 31 s on 16 vCPUs (AMD EPYC).", "r²SCAN single point with independent-particle optics, 2 runs (20 atoms, 4×4×4 k-mesh): 54 s (1 k-point for the optics, 34 empty bands) and 15 min (57 empty bands) on 4 vCPUs (AMD EPYC).", "Together these used 72 vCPU-minutes."]}}